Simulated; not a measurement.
{"formula": "MgInBi", "space_group": "F-43m", "property": "plasma frequency and Fermi velocity", "method": {"name": "r²SCAN+rVV10", "program": "The DFT code and BoltzTraP2 26.3.1", "known_error": "In our tests on 28 metals, its plasma frequencies missed the measured ones by 13% in the median and were mostly too high, most of all in the magnets Fe and FeSn, at 1.7 and 2.6 times the measured."}, "caution": "Some of these results are doubtful; see the notes after them.", "structure": {"cell": {"a": 7.022}, "sites": [["Mg", "4a", 0, 0, 0], ["In", "4c", 0.25, 0.25, 0.25], ["Bi", "4d", 0.75, 0.75, 0.75]], "relaxed_in": "r²SCAN+rVV10", "starting_structure": "a calculated one from the Alexandria database"}, "values": {"plasma_frequency_eV": null, "rms_fermi_velocity_1e5_m_per_s": null, "resistivity_times_mean_free_path_1e-16_ohm_m2": null}, "ground_state": {"method": "r²SCAN+rVV10", "program": "dft", "energy_above_hull_meV_per_atom": 96, "magnetic_order": "none"}, "notes_on_the_results": {"notes": ["BoltzTraP2 interpolated the bands from 9880 irreducible k-points. The sums over the Fermi surface are at 300 K, without spin–orbit coupling. The plasma frequency is Drude's, unscreened. All electrons are taken to have one mean free path λ, which isn't calculated. Correlations that make electrons heavier are left out. The figures below failed a check, so they are only a guide, and aren't given as values.", "The plasma frequency is 0.48 eV in all directions. The root-mean-square velocity is 4.69 × 10⁵ m/s. On their own k-mesh, these sums have 0.011 states per eV and atom at the Fermi level.", "The resistivity times λ is 1100 × 10⁻¹⁶ Ω m² in all directions. A product of over 999 isn't given as a value, since it is only rough, and the k-mesh's noise can make it far too low.", "With under 0.02 states per eV and atom at the Fermi level the sums are unsure, since the k-meshes may miss or misjudge such small pockets of carriers. The valence and conduction bands overlap by next to nothing, if at all, so the number of carriers depends strongly on the temperature.", "These figures aren't settled: between the two densest k-meshes that were used, the plasma frequency differs by 7%.", "The remaining notes are on the crystal's structure and ground state.", "Another structure of this formula, one from Alexandria in space group Pnma, lies 37 meV per atom below the crystal.", "The ground state's bands, in r²SCAN+rVV10, touch or overlap only slightly, and that functional can close a real gap."]}, "run_times": {"this_property": ["r²SCAN+rVV10 single point with band energies, 10 runs (3 atoms, 7×7×7 k-mesh): from 9 s (bands at 45 k-points) to 22 s (bands at 511 k-points) on 4 vCPUs (Intel Xeon), summing to 2.5 min.", "r²SCAN+rVV10 single point with band energies, 4 runs (3 atoms, 7×7×7 k-mesh): from 14 s (bands at 1,330 k-points) to 38 s (bands at 3,654 k-points) on 16 vCPUs, summing to 94 s.", "BoltzTraP2, band interpolation and Boltzmann transport, 5 runs (3 atoms, 2 bands): from 5 s (45 irreducible k-points) to 27 s (1,330 irreducible k-points) on 4 vCPUs (AMD EPYC), summing to 52 s.", "BoltzTraP2, band interpolation and Boltzmann transport, 2 runs (3 atoms, 2 bands): 2.5 min (3,654 irreducible k-points) and 19 min (9,880 irreducible k-points) on 32 vCPUs.", "Together these used 12 vCPU-hours."]}}